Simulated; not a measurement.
{"formula": "AgIn3P2Se2", "space_group": "P-4m2", "property": "Pockels effect", "method": {"name": "r²SCAN perturbation theory for χ⁽²⁾, the Raman tensors and the Born charges, and r²SCAN+rVV10 finite displacements for the vibrations at Γ, in a clamped cell at 0 K and at low optical frequency", "program": "The DFT code, with our own scripts for combining those by Veithen, Gonze and Ghosez's formula", "known_error": "The error of these figures isn't known, since our tests against measurement counted no such run."}, "notes": ["The remaining notes are on the crystal's structure and ground state.", "r²SCAN+rVV10 puts Cu's and Ag's filled d levels too high, so such a compound's gap is typically 0.6 to 1.1 eV too narrow, and can close."], "caution": "Some of these results are doubtful; see the notes after them.", "structure": {"cell": {"a": 4.175, "c": 12.172}, "sites": [["Ag", "1a", 0, 0, 0], ["In", "1d", 0, 0, 0.5], ["In", "2f", 0.5, 0.5, 0.2597], ["P", "2g", 0, 0.5, 0.3795], ["Se", "2g", 0, 0.5, 0.8686]], "relaxed_in": "r²SCAN+rVV10", "starting_structure": "a calculated one, made by putting other elements into a structure from the Materials Project or the Crystallography Open Database and relaxing it with the learned potential PET-OMat"}, "values": {"largest_r_pm_per_V": null, "largest_n3r_pm_per_V": null, "largest_n3r_over_the_permittivity_along_the_field_pm_per_V": null}, "ground_state": {"method": "r²SCAN+rVV10", "program": "dft", "energy_above_hull_meV_per_atom": 12, "magnetic_order": "none"}, "notes_on_the_results": {"notes": ["This run failed a check, so its figures are only in these notes, as calculated, and aren't given as values. In r²SCAN+rVV10 the least direct gap is only 0.44 eV, which is too small for us to rely on a response of third order.", "The electrons' response keeps r²SCAN's own gap, which is about 0.5 eV on its k-mesh, though a mesh can miss the band edges. The cell is clamped, as above its acoustic resonances, so the part that a piezoelectric strain adds is left out.", "r in pm/V, with its electrons' and its ions' parts in brackets, and x, y and z along a, b and c: r₁₃ = −2.77 (−2.25, −0.52), r₅₁ = −2.39 (−2.32, −0.08), and symmetry gives the rest.", "The largest coefficient for any polarisation of the light and direction of the field is 2.93 pm/V, for light polarised at θ = 60° from z and φ = 0° from x, and a field at θ = 45° from z and φ = 0° from x. The clamped permittivity along that field is 11.8.", "Of that coefficient, taken as positive, the electrons give +2.61 pm/V and the ions +0.32. The ions' largest parts come from the vibrations at 145 cm⁻¹ (+0.57 pm/V, with its kinetic energy 69% on Se and 30% on Ag), 196 cm⁻¹ (−0.25 pm/V, with 63% on Se and 36% on In) and 307 cm⁻¹ (−0.18 pm/V, with 82% on P and 18% on In).", "The electrons' refractive index n at low frequency is 3.027 for light polarised across c and 2.987 along it. A field E changes the refractive index n by −n³rE/2.", "The product n³r reaches 80.6 pm/V, for about the same light and field as r.", "The ratio of n³r to the clamped permittivity along the field reaches 6.94 pm/V, for light polarised at θ = 68° from z and φ = 0° from x, and a field at θ = 30° from z and φ = 0° from x. There n is 3.021, the clamped permittivity is 11.5, and r is 2.89 pm/V, of which the electrons give +2.48 pm/V and the ions +0.41. The ions' largest parts come from the vibrations at 145 cm⁻¹ (+0.32 pm/V, with its kinetic energy 69% on Se and 30% on Ag) and 145 cm⁻¹ (+0.22 pm/V, with 53% on In, 29% on Se and 17% on Ag)."]}, "run_times": {"this_property": ["r²SCAN DFPT Raman tensors and χ⁽²⁾ with their ground state (8 atoms, 72 k-points, 845-point k-mesh for the density and further k-points of its own for the field's response): 7.5 min on 16 vCPUs (AMD EPYC).", "r²SCAN+rVV10 finite-difference Γ-point phonons with their ground state (8 atoms, 243 k-points): 65 s on 16 vCPUs (AMD EPYC).", "r²SCAN DFPT permittivity and Born charges with their ground state (8 atoms, 243 k-points, 243-point k-mesh for the density and further k-points of its own for the field's response): 40 s on 16 vCPUs (AMD EPYC).", "Together these used 2.5 vCPU-hours."]}}